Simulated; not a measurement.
{"property": "migration barrier, by several methods", "host": "Y2O3", "host_structure": "bixbyite", "defect": "interstitial Mg", "charge": 2, "unpaired_electrons": 0, "definition": "The highest point of the lowest path that was found on which the guest can travel without end in at least one direction, counted from the defect's lowest form (a form is a relaxed local minimum), at a fixed charge and spin. As for diffusion in equilibrium, the path needn't pass through that form, though a guest that starts there has to get out of it first. The guest may take a host atom's site while that atom stays beside it (within 3.3 Å for the lowest form, unless the path has a lower one, and about 4.7 Å on the way, or 0.3 Å more in the larger cell). It leaves out the energy to form the defect, and any trapping at others. That path is r²SCAN's, for travel in all three dimensions. Only this charge was tried. It needn't be the stable one at a given Fermi level.", "in_every_method": "The structures are r²SCAN's, in fixed supercells on the host's r²SCAN lattice, and the other methods' values are at those. A method shares the doubts of those that it builds on. There is no zero-point, thermal or spin–orbit term, and the two functionals have no added dispersion term. The values are for supercells with no spin polarisation, and a state with opposite moments on two parts of the defect can be lower. A charged cell has a uniform background, and no correction, which would nearly cancel in a barrier.", "check_against_measurements": "The only measured barriers of interstitials in oxides were of H, Li and He in TiO₂, SnO₂ and In₂O₃. The methods agreed far better with each other than with those. The search can miss a lower form or path, which no later method would mend, and a measured barrier can include trapping or be along a harder direction.", "methods": [{"method": "r²SCAN", "program": "dft", "how": "Plane-wave PAW DFT, on the host's r²SCAN lattice, with the supercell fixed and all atoms free. Forms were relaxed from many starts and joined by climbing-image elastic bands, in r²SCAN at 420 eV, in 80 sites with one mean-value k-point. The search then went on from its low forms and hops in 320 sites with the Γ point. In all it took 80 relaxations and 21 bands in r²SCAN. r²SCAN's barrier is from single points on the deciding structures, at 520 eV with one mean-value k-point. Those runs were made earlier, and aren't among the times below.", "known_error": "It missed 5 measured barriers in oxides by 0.42 eV on average (at worst 1.16 too low).", "barrier_eV": 1.05}, {"method": "HSE06", "program": "dft", "how": "r²SCAN's value, plus the change from r²SCAN to HSE06 in self-consistent single points, in 80 sites at 520 eV with one mean-value k-point.", "known_error": "It missed 5 measured barriers in oxides by 0.44 eV on average (at worst 1.17 too low).", "barrier_eV": 1.1}, {"method": "RPA+ on r²SCAN's orbitals", "program": "dft", "how": "r²SCAN's value, plus the change from r²SCAN to exact exchange with random-phase correlation and a local short-range correction, evaluated once on r²SCAN's orbitals. That is for the whole cell of 80 sites at 500 eV, without the cores' correlation, at the one k-point (½, ½, 0).", "known_error": "It missed 5 measured barriers in oxides by 0.47 eV on average (at worst 1.16 too low). Another k-point moved its change by up to 0.24 eV in a test with a small gap, and by 0.03 or less in four others.", "barrier_eV": 1.06, "each_run_with_its_scf": ["15.9 minutes on 32 vCPUs, with 19 GiB", "16.4 minutes on 32 vCPUs, with 19 GiB"]}, {"method": "RPA+ on HSE06's orbitals", "program": "dft", "how": "HSE06's value, plus the change from HSE06 to exact exchange with random-phase correlation and a local short-range correction, evaluated once on HSE06's orbitals. That is for the whole cell of 80 sites at 500 eV, without the cores' correlation, at the one k-point (½, ½, 0).", "known_error": "It missed 5 measured barriers in oxides by 0.47 eV on average (at worst 1.16 too low). Other k-points moved its change by up to 0.05 eV in five hops in Si and Ge.", "barrier_eV": 1.07, "each_run_with_its_scf": ["20.2 minutes on 32 vCPUs, with 22 GiB", "19.6 minutes on 32 vCPUs, with 22 GiB"]}, {"method": "CCSD(T) embedded in RPA+", "program": "dft", "how": "The value in RPA+ on HSE06's orbitals, plus the change when coupled cluster with singles, doubles and perturbative triples replaces it for 40 electrons on and around 1 Mg and 4 O, in the same cell and at the same k-point. It keeps about 8 to 11 virtual natural orbitals for each occupied one, with an MP2 correction for more. The rest of the crystal stays in RPA+.", "known_error": "It missed 5 measured barriers in oxides by 0.46 eV on average (at worst 1.13 too low). A larger region or more virtual orbitals moved it by up to 0.03 eV in five simple closed-shell hops.", "barrier_eV": 1.08, "each_run_with_its_scf_and_rpa": ["41.6 minutes on 32 vCPUs, with 26 GiB", "40.5 minutes on 32 vCPUs, with 26 GiB"]}], "warnings_in_those_runs": {"correlation_precision": "With these settings, the correlated method runs partly below double precision."}, "structures": {"about": "r²SCAN's places in the smaller cell, in Å, of the atoms near the change, at the minimum and then at the saddle, where like atoms are paired by nearness. The saddle needn't lie beside the minimum, so the arrows needn't show a single hop, and an atom's periodic image may be nearer to the guest than the place that is shown. A star marks CCSD(T)'s region.", "unit_cell_ang": [[10.609, 0.0, 0.0], [0.0, 10.609, 0.0], [0.0, 0.0, 10.609]], "supercell_ang": [[0.0, 10.609, 0.0], [10.609, 0.0, 0.0], [0.0, 0.0, -10.609]], "atoms": ["Mg* 0.00 0.00 0.00 → -0.71 -0.67 -0.56", "O* -1.11 1.01 -1.18 → -1.20 0.99 -1.22", "O* 1.11 -1.01 -1.18 → 1.00 -1.06 -1.22", "O* -1.17 -1.30 1.02 → -1.30 -1.40 1.07", "O* 1.17 1.30 1.02 → 1.25 1.44 1.18", "O 1.56 -1.39 1.67 → 1.56 -1.44 1.66", "O -1.56 1.39 1.67 → -1.63 1.40 1.67", "Y 0.00 0.00 2.68 → 0.00 0.01 2.52", "Y 0.37 -2.82 0.20 → 0.45 -2.93 0.30", "Y -2.86 0.08 0.22 → -3.06 0.24 0.40", "Y 0.00 0.00 -2.97 → 0.06 0.09 -3.08", "Y -0.37 2.83 0.20 → -0.35 2.70 0.19", "Y 2.85 -0.08 0.22 → 2.68 -0.02 0.19", "O -3.71 -1.34 -1.30 → -3.64 -1.28 -1.22", "O -1.28 -3.84 -0.85 → -1.25 -3.79 -0.84", "O -1.62 -1.38 -3.67 → -1.60 -1.34 -3.63"]}, "run_times": ["r²SCAN single point, in the DFT code, 2 runs (81 atoms): 11 s each on 16 vCPUs (AMD EPYC).", "HSE06 single point, in the DFT code, 2 runs (81 atoms): 48 s each on 16 vCPUs (AMD EPYC).", "RPA+ single point on r²SCAN's orbitals, in the DFT code, 2 runs (81 atoms): 957 to 988 s each on 32 vCPUs (AMD EPYC).", "RPA+ single point on HSE06's orbitals, in the DFT code, 2 runs (81 atoms): 1,174 to 1,214 s each on 32 vCPUs (AMD EPYC).", "CCSD(T) within RPA+ single point on HSE06's orbitals, in the DFT code, 2 runs (81 atoms): 2,428 to 2,497 s each on 32 vCPUs (AMD EPYC)."]}